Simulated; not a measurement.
{"formula": "CaBiS2F", "space_group": "P4/nmm", "property": "Bader charges", "method": {"name": "r²SCAN+rVV10, with Bader's analysis of the density", "program": "our DFT code", "known_error": "In our tests on over 100 crystals, our DFT code's and VASP's mean charges of an element differed by 0.01 e in the median, and by about 0.3 e at most, in perchlorates, where our DFT code's match a calculation with all the electrons."}, "notes": ["Sites are numbered by element in the order of the structure's list, and are given only where an element's atoms differ by 0.05 e or more.", "A Bader charge is not an oxidation state: in a salt it's usually smaller, and in an alloy it also counts how the atoms share the space.", "Our own script averages the atoms' charges, and gives any maximum of the density on a bond between two like atoms of a non-metal or metalloid to those atoms.", "The values leave out spin–orbit coupling.", "The remaining notes are on the crystal's structure and ground state.", "The ground state's two gaps alone don't show whether spin–orbit coupling has inverted the bands.", "Without spin–orbit coupling, the gap in r²SCAN+rVV10 of a compound of Pb, Bi or Po can be far wider than the real one, as it is in PbTe and Bi₂Te₃.", "With spin–orbit coupling a gap in r²SCAN+rVV10 is usually too narrow, unless the bands are inverted, so it needn't be nearer the real one than the gap without."], "values": {"mean_charges_e": {"Ca": 1.64, "Bi": 1.33, "S": -1.06, "F": -0.85}, "charges_of_unlike_sites_e": {"S1": -0.98, "S2": -1.14}, "mean_basin_volumes_Å3": {"Ca": 12.7, "Bi": 22.2, "S": 29.2, "F": 12.8}}, "structure": {"origin_choice": 2, "cell": {"a": 3.93, "c": 13.745}, "sites": [["Ca", "2c", 0.25, 0.25, 0.0945], ["Bi", "2c", 0.25, 0.25, 0.6371], ["S", "2c", 0.25, 0.25, 0.3905], ["S", "2c", 0.25, 0.25, 0.8187], ["F", "2a", 0.75, 0.25, 0]], "relaxed_in": "r²SCAN+rVV10", "starting_structure": "a calculated one from the Alexandria database"}, "ground_state": {"method": "r²SCAN+rVV10", "program": "our DFT code", "energy_above_hull_meV_per_atom": 26, "magnetic_order": "none"}, "run_times": {"this_property": ["Our DFT code, r²SCAN+rVV10 single point with Bader charges (10 atoms, 196 k-points): 13 s on 4 vCPUs (AMD EPYC)."]}}